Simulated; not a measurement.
{"material": "amorphous SiO₂/largely crystalline HfO₂ with an oxide layer of 75% Hg and 25% Ta", "family": "dipole layers between amorphous silica and largely crystalline hafnia", "design": {"dopant": "Hg", "codopant": "Ta", "share": 25}, "added_cations_1e14_per_cm2": {"Hg": 5.44, "Ta": 1.81}, "method": "Learned potentials made this structure. NEP89 quenched the two films, and PET-MAD relaxed them, and then, with every mass set to 25 u, melted the middle of the stack at 5000 K, held it at 3200 K for 4.5 ps, cooled it to 1400 K in 9 ps and then to 100 K, and relaxed it. r²SCAN at 500 eV (PAW, Γ point, dipole correction) then relaxed it for up to 12 steps, towards 0.12 eV/Å. Atoms tagged 0 stayed where the potentials put them, and those tagged 2 moved as one body. The undoped stacks' and crystalline oxides' values were calculated beforehand in the DFT code, with the same PAW files. A threshold shift is the vacuum step of a blank, which is the same stack with a layer of HfO₂, less this stack's.", "check_against_measurements": "This method missed its check: for six elements, differences between mean shifts were 0.32 V off, where 0.25 was allowed and predicting no change gives 0.44. That supports a large change's direction, and not its size. The other quantities are unchecked. No measured shift was compared for Hg.", "limits": "There is no silicon channel, gate metal or fixed charge, and the layer was put at the interface by hand. The potentials have no explicit long-range electrostatics. PET-MAD's energies favour large dipoles more than r²SCAN's do, so it probably exaggerates differences between layers. The slab's free faces can set its gap. The melt's height is fixed by an assumed volume for each oxide, which the added thickness mostly repeats.", "note": "This is one small glass. Its step scatters from glass to glass by 0.6 to 1.2 V, depending on the layer, so only the mean of many is a prediction. A state's shares are as the DFT code divides it among the atoms, and another division would give other shares.", "zero_of_the_shifts": "The blank only adds HfO₂ to HfO₂, which should shift nothing, yet its vacuum step lies 0.26 ± 0.05 V from that of the stack with no layer, for an unknown cause. So the zero of these shifts is unsure by about that much, and those from the blank were mostly more negative than the measured ones.", "r2SCAN": {"vacuum_step_hafnia_less_silica_eV": -1.187, "slab_gap_eV": 1.134, "highest_filled_state_shares": {"O": 0.91, "Si": 0.0, "Hf": 0.02, "Hg": 0.05, "Ta": 0.01}, "lowest_empty_state_shares": {"O": 0.47, "Si": 0.02, "Hf": 0.01, "Hg": 0.51, "Ta": 0.0}, "threshold_shift_V": -0.383, "largest_force_left_eV_per_angstrom": 1.616, "dopants": {"Hg": {"effective_coordination_number": 2.21, "oxygen_bond_angstrom": 2.069, "share_of_its_oxygens_on_Si": 0.58, "share_of_its_oxygens_on_Hf": 0.25}, "Ta": {"effective_coordination_number": 4.65, "oxygen_bond_angstrom": 1.932, "share_of_its_oxygens_on_Si": 0.0, "share_of_its_oxygens_on_Hf": 0.82}}, "Si_O_Si_bridges": 41, "oxygens_on_one_Si": 14, "O_O_bonds": 0}, "structure_from_the_learned_potentials": {"cell_angstrom": [10.5, 10.5, 29.0], "elements": "O Si Si O O Si Si O O Si O O O O O O Si Si O O O O O Si O O O O O Si O O Si Si Si O O O O O Si O Si O O Si O Si O O O O O O Si Si Si O Si O Si O O O O O Si Si Si O O O O O O O Hf O O Hf Hf O Hf O Hf O O Hf O O O Hf O O Hf O Hf O O Hf O O O O Hf O O O Hf Hf O O O Hf O Hf O Hf O O O Hf O Hf O Hf O O O Hf O O Hf O O Hf O Hf O O O Hf O O O Hg O O Ta O O O Hg O O Hg Ta Hg O Hg Hg O O", "tags": "0111011010010010000011001111000001011000110100110100011000110100110110001221211212112121121222211112112222122112222121112112211212111221221121221111111111111111111", "positions_angstrom": [[3.617, 1.126, 7.326], [10.217, 2.988, 10.802], [7.68, 0.394, 11.886], [8.092, 0.564, 10.299], [2.63, 7.328, 5.499], [6.978, 5.838, 11.547], [4.106, 4.668, 16.269], [6.095, 4.151, 5.736], [6.788, 6.971, 12.662], [1.507, 3.139, 6.122], [9.418, 0.23, 5.953], [2.109, 8.236, 10.012], [2.141, 4.634, 5.883], [0.182, 6.115, 5.945], [6.168, 2.941, 10.082], [10.441, 2.784, 5.79], [6.279, 2.517, 5.927], [1.749, 6.162, 6.275], [7.219, 9.412, 6.805], [8.988, 1.961, 7.876], [4.867, 8.2, 11.28], [8.639, 3.056, 11.157], [2.459, 2.173, 5.225], [8.832, 9.543, 6.906], [6.676, 4.377, 12.201], [5.908, 6.076, 10.364], [0.132, 6.879, 10.844], [2.272, 6.677, 12.326], [9.32, 8.074, 6.51], [2.61, 7.685, 8.595], [4.846, 8.746, 6.266], [6.202, 2.205, 7.526], [6.778, 5.261, 6.727], [5.916, 8.366, 12.578], [9.443, 6.507, 6.881], [10.413, 1.61, 9.948], [6.643, 1.659, 12.187], [1.699, 2.822, 7.717], [9.465, 6.393, 8.513], [7.808, 2.2, 5.475], [1.405, 7.714, 11.405], [8.404, 5.785, 10.849], [3.26, 8.761, 6.043], [5.282, 8.678, 14.014], [5.09, 1.649, 5.21], [9.194, 1.832, 6.251], [2.898, 1.636, 9.817], [2.817, 2.744, 19.118], [9.324, 9.931, 8.404], [10.457, 4.378, 9.942], [3.969, 6.852, 8.909], [2.619, 8.9, 7.52], [6.53, 4.688, 8.227], [2.807, 5.655, 16.413], [7.068, 3.005, 11.421], [3.077, 2.262, 8.353], [6.088, 8.315, 7.172], [6.265, 6.781, 6.682], [9.758, 5.846, 9.995], [0.688, 2.991, 12.092], [3.602, 1.123, 5.695], [4.697, 4.873, 17.801], [8.343, 5.433, 6.382], [1.749, 6.509, 7.883], [8.772, 0.561, 13.042], [0.914, 8.976, 12.272], [5.746, 3.326, 8.604], [9.195, 0.89, 9.142], [5.163, 7.414, 9.874], [5.972, 8.356, 8.805], [3.092, 10.142, 5.192], [4.138, 3.494, 8.453], [3.821, 3.075, 16.06], [0.223, 7.918, 21.784], [0.272, 9.67, 23.739], [9.483, 6.066, 19.812], [1.638, 9.668, 22.264], [3.252, 1.308, 18.504], [6.275, 1.364, 15.014], [6.887, 2.661, 22.282], [0.223, 7.757, 19.606], [5.475, 0.916, 21.794], [7.822, 2.29, 18.47], [0.954, 0.156, 17.917], [9.478, 4.412, 23.374], [2.127, 4.087, 18.504], [8.33, 9.665, 23.804], [0.181, 4.429, 19.474], [9.399, 8.083, 18.145], [7.998, 4.411, 21.996], [9.557, 2.733, 19.605], [6.887, 6.162, 22.282], [3.073, 9.666, 23.798], [8.332, 6.165, 23.804], [1.638, 2.667, 22.261], [10.123, 0.98, 15.684], [8.169, 6.279, 18.212], [6.641, 7.621, 17.831], [8.985, 0.481, 18.491], [6.89, 9.663, 22.278], [1.028, 9.618, 20.208], [4.193, 3.01, 19.921], [5.517, 2.661, 23.755], [5.471, 4.411, 21.796], [1.636, 6.168, 22.264], [2.753, 7.918, 21.98], [6.143, 1.275, 18.041], [8.001, 7.913, 21.991], [9.477, 7.914, 23.374], [2.81, 9.638, 18.027], [6.798, 6.32, 20.075], [5.472, 7.907, 21.795], [8.331, 2.661, 23.808], [9.479, 0.915, 23.373], [5.517, 6.16, 23.755], [8.258, 1.368, 14.83], [0.221, 4.416, 21.783], [5.164, 0.922, 19.685], [4.29, 6.2, 19.918], [6.657, 2.608, 20.21], [0.274, 2.667, 23.74], [0.106, 0.877, 19.596], [6.494, 9.719, 20.17], [4.22, 4.415, 23.376], [5.516, 9.664, 23.745], [4.403, 1.267, 15.458], [1.492, 6.106, 20.05], [2.755, 0.916, 21.978], [8.469, 2.729, 16.649], [4.22, 7.914, 23.376], [0.249, 5.013, 14.879], [8.61, 3.349, 14.278], [2.96, 6.224, 18.378], [2.751, 4.42, 21.98], [0.273, 6.165, 23.741], [5.628, 4.573, 19.622], [0.226, 0.921, 21.782], [4.221, 0.914, 23.375], [1.517, 2.441, 20.121], [0.517, 8.876, 15.803], [8.004, 0.914, 21.988], [5.442, 8.002, 19.536], [3.074, 2.666, 23.791], [3.074, 6.168, 23.796], [6.914, 9.504, 12.026], [1.401, 4.853, 12.547], [3.404, 1.14, 13.767], [9.952, 4.818, 17.641], [9.158, 4.365, 15.755], [7.304, 4.371, 18.461], [3.762, 10.164, 16.408], [8.111, 5.842, 16.119], [5.991, 8.146, 15.896], [4.038, 9.685, 19.651], [4.088, 7.884, 17.958], [2.136, 10.291, 13.093], [9.805, 10.002, 16.727], [3.456, 2.727, 11.482], [5.074, 5.199, 15.086], [0.588, 6.929, 15.449], [4.358, 4.231, 13.38], [1.648, 7.852, 18.195], [8.127, 9.951, 15.916]]}, "structure_after_r2SCAN": {"cell_angstrom": [10.5, 10.5, 29.0], "elements": "O Si Si O O Si Si O O Si O O O O O O Si Si O O O O O Si O O O O O Si O O Si Si Si O O O O O Si O Si O O Si O Si O O O O O O Si Si Si O Si O Si O O O O O Si Si Si O O O O O O O Hf O O Hf Hf O Hf O Hf O O Hf O O O Hf O O Hf O Hf O O Hf O O O O Hf O O O Hf Hf O O O Hf O Hf O Hf O O O Hf O Hf O Hf O O O Hf O O Hf O O Hf O Hf O O O Hf O O O Hg O O Ta O O O Hg O O Hg Ta Hg O Hg Hg O O", "tags": "0111011010010010000011001111000001011000110100110100011000110100110110001221211212112121121222211112112222122112222121112112211212111221221121221111111111111111111", "positions_angstrom": [[3.617, 1.126, 7.326], [10.209, 2.964, 10.77], [7.635, 0.394, 11.743], [7.958, 0.632, 10.166], [2.63, 7.328, 5.499], [6.982, 5.898, 11.515], [3.887, 4.824, 15.814], [6.095, 4.151, 5.736], [6.74, 7.069, 12.588], [1.507, 3.139, 6.122], [9.418, 0.23, 5.953], [2.084, 8.274, 10.003], [2.141, 4.634, 5.883], [0.182, 6.115, 5.945], [6.112, 2.92, 10.098], [10.441, 2.784, 5.79], [6.279, 2.517, 5.927], [1.749, 6.162, 6.275], [7.219, 9.412, 6.805], [8.988, 1.961, 7.876], [4.744, 8.211, 11.18], [8.623, 3.091, 11.068], [2.459, 2.173, 5.225], [8.832, 9.543, 6.906], [6.616, 4.421, 12.139], [5.933, 6.095, 10.32], [0.227, 6.814, 10.898], [2.664, 6.35, 11.918], [9.32, 8.074, 6.51], [2.61, 7.685, 8.595], [4.846, 8.746, 6.266], [6.202, 2.205, 7.526], [6.778, 5.261, 6.727], [5.794, 8.407, 12.429], [9.443, 6.507, 6.881], [10.38, 1.564, 9.96], [6.707, 1.721, 12.223], [1.699, 2.822, 7.717], [9.465, 6.393, 8.513], [7.808, 2.2, 5.475], [1.611, 7.546, 11.4], [8.437, 5.834, 10.885], [3.26, 8.761, 6.043], [5.064, 8.738, 13.807], [5.09, 1.649, 5.21], [9.194, 1.832, 6.251], [2.862, 1.623, 9.808], [2.603, 2.837, 18.564], [9.324, 9.931, 8.404], [10.45, 4.365, 9.941], [3.969, 6.852, 8.909], [2.619, 8.9, 7.52], [6.53, 4.688, 8.227], [2.633, 5.854, 15.935], [7.076, 3.048, 11.378], [3.077, 2.262, 8.353], [6.088, 8.315, 7.172], [6.265, 6.781, 6.682], [9.793, 5.863, 10.003], [0.679, 2.915, 12.067], [3.602, 1.123, 5.695], [4.513, 5.032, 17.327], [8.343, 5.433, 6.382], [1.749, 6.509, 7.883], [8.792, 0.482, 12.83], [1.294, 8.529, 12.684], [5.746, 3.326, 8.604], [9.171, 0.888, 9.103], [5.159, 7.407, 9.828], [5.972, 8.356, 8.805], [3.092, 10.142, 5.192], [4.138, 3.494, 8.453], [3.559, 3.234, 15.665], [0.008, 8.008, 21.319], [0.056, 9.76, 23.274], [9.262, 6.172, 19.376], [1.422, 9.758, 21.799], [3.098, 1.494, 17.763], [6.105, 1.639, 14.832], [6.671, 2.751, 21.817], [0.0, 7.866, 19.161], [5.26, 1.006, 21.329], [7.62, 2.419, 18.03], [0.727, 0.266, 17.506], [9.263, 4.502, 22.909], [1.91, 4.222, 18.048], [8.115, 9.756, 23.339], [-0.028, 4.551, 19.047], [9.2, 8.21, 17.677], [7.782, 4.501, 21.53], [9.341, 2.842, 19.129], [6.671, 6.252, 21.817], [2.858, 9.756, 23.333], [8.117, 6.255, 23.339], [1.422, 2.757, 21.796], [9.878, 1.111, 15.395], [7.951, 6.37, 17.806], [6.436, 7.74, 17.473], [8.729, 0.586, 18.051], [6.674, 9.753, 21.813], [0.819, 9.708, 19.741], [3.953, 3.076, 19.425], [5.301, 2.751, 23.29], [5.255, 4.501, 21.331], [1.421, 6.258, 21.799], [2.537, 8.008, 21.515], [5.796, 1.421, 17.492], [7.785, 8.003, 21.526], [9.261, 8.004, 22.909], [2.522, 9.716, 17.539], [6.559, 6.425, 19.618], [5.257, 7.997, 21.33], [8.116, 2.751, 23.342], [9.263, 1.005, 22.908], [5.302, 6.25, 23.29], [8.084, 1.535, 14.47], [0.005, 4.507, 21.317], [4.941, 1.005, 19.275], [4.052, 6.289, 19.466], [6.426, 2.64, 19.723], [0.058, 2.757, 23.274], [-0.132, 0.973, 19.174], [6.236, 9.851, 19.662], [4.004, 4.505, 22.911], [5.3, 9.754, 23.28], [4.437, 1.48, 15.756], [1.269, 6.216, 19.583], [2.539, 1.006, 21.513], [8.274, 2.901, 16.245], [4.004, 8.004, 22.911], [0.02, 5.224, 14.413], [8.505, 3.446, 13.875], [2.728, 6.334, 17.929], [2.535, 4.51, 21.515], [0.057, 6.255, 23.275], [5.386, 4.668, 19.177], [0.01, 1.011, 21.317], [4.005, 1.004, 22.91], [1.35, 2.448, 19.589], [0.416, 9.066, 15.387], [7.788, 1.004, 21.522], [5.192, 8.094, 19.128], [2.858, 2.757, 23.326], [2.858, 6.258, 23.33], [6.753, 9.577, 11.888], [1.614, 4.696, 12.275], [3.566, 1.271, 13.634], [9.752, 4.955, 17.198], [8.984, 4.544, 15.342], [7.088, 4.469, 18.065], [3.342, 10.166, 15.764], [7.841, 5.945, 15.714], [5.82, 8.214, 15.593], [3.741, 9.862, 19.173], [3.867, 8.019, 17.541], [2.517, 9.719, 13.842], [9.543, 10.075, 16.345], [3.28, 1.659, 11.701], [4.875, 5.2, 14.563], [0.349, 7.139, 14.89], [4.414, 3.748, 13.126], [1.418, 7.946, 17.734], [7.897, 10.034, 15.505]]}, "run_times": ["melt and quench of 2 cells with the learned potential PET-MAD, 64 runs (163 atoms): 2,090 to 4,747 s each on 4 vCPUs (AMD EPYC, Intel Xeon).", "r²SCAN relaxation, 121 runs (163 atoms): 178 to 1,068 s each on 16 vCPUs (AMD EPYC, Intel Xeon).", "HSE06 single point, 3 runs (163 atoms): 569 to 988 s each on 16 vCPUs (AMD EPYC, Intel Xeon)."]}